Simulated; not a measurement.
{"formula": "Ti10Ga3Sb3", "space_group": "P-62m", "property": "Mössbauer parameters", "of": {"nucleus": "121Sb"}, "method": {"name": "r²SCAN", "program": "dft", "known_error": "In our tests its isomer shifts missed 16 measured ones by 0.5 mm/s on average, and its quadrupole couplings missed 83 measured ones of various elements, three of them Sb's, by 10% in the median."}, "notes": ["The parameters are for atoms at rest. Velocities are for the γ ray of 37.13 keV. The coupling is eQVzz, for the ground level's tabulated quadrupole moment Q of −543 mb (Stone, IAEA, INDC(NDS)-0833, 2021).", "The isomer shift is against InSb, from the density at the nucleus by a straight line that is fitted to the measured shifts of 16 sites. In our tests that line put InSb itself at +0.47 mm/s, and not at zero. How well it ranks similar crystals hasn't been tested.", "Spin–orbit coupling is left out, which can move the gradients at and beside Sb. In our tests it moved some heavy elements' by next to nothing, and Bi's in Bi₂Se₃ by over half.", "Where the asymmetry is near 1, the signs and Vzz's axis say little."], "values": {"sites": {"Sb": {"isomer_shift_mm_per_s": 2.2, "quadrupole_coupling_mm_per_s": -4.73, "Vzz_1e21_V_per_m2": 10.8, "asymmetry": 0.95, "Vzz_axis": "along c"}}}, "structure": {"cell": {"a": 7.812, "c": 5.31}, "sites": [["Ti", "3f", 0.2502, 0, 0], ["Ti", "3g", 0.7601, 0, 0.5], ["Ti", "4h", "1/3", "2/3", 0.2398], ["Ga", "3f", 0.6138, 0, 0], ["Sb", "3g", 0.3971, 0, 0.5]], "relaxed_in": "r²SCAN", "starting_structure": "a calculated one from the Materials Project"}, "ground_state": {"method": "r²SCAN", "program": "dft", "energy_above_hull_meV_per_atom": 48, "magnetic_order": "none"}, "notes_on_the_results": {"notes": ["By Löwdin's projections, Sb's valence shell holds 1.47 s and 3.78 p electrons, of which the p orbital along the axis of Vzz holds 1.19 electrons, and the two across it 1.29 each on average. These counts move charge from anions to cations, so they compare only between sites with like neighbours, and to about 0.03 electron. In our tests an imbalance of under 0.2 electron followed the gradient poorly. In a few test crystals an s electron was worth about −19 mm/s of shift, and a p electron +1."]}, "run_times": {"this_property": ["r²SCAN single point with electric field gradients (16 atoms, 768 k-points): 24 s on 16 vCPUs (AMD EPYC).", "r²SCAN single point with electric field gradients (16 atoms, 490 k-points): 60 s on 4 vCPUs (AMD EPYC).", "r²SCAN single point (16 atoms, 490 k-points): 84 s on 4 vCPUs (AMD EPYC).", "Together these used 16 vCPU-minutes."]}}